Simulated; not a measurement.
{"subject": "Diffusion of one Sb adatom at a close-packed step of W(110)", "series": ["Adatoms at a close-packed step of W(110), in which the adatom changes", "Sb adatoms at a close-packed step of metals' bcc (110) faces, in which the substrate's metal changes"], "substrate": "The cell has W₈₀ and one adatom, in 10.95 × 11.83 Å at 90°, and is 24.8 Å high. It was cut from the bcc crystal (a = 3.162 Å in r²SCAN+rVV10), with close-packed rows along x, and its lowest 40 atoms are held. The slab is the vicinal (5 4 1) face, whose straight steps have no kinks and lie only four or five rows apart. The clean slab was relaxed in each semilocal method, also from one random shake, which found nothing lower by over 0.02 eV. No other reconstruction was tried, whatever the real face does.", "method": {"r²SCAN+rVV10": "Plane-wave PAW in the DFT code, with a cutoff of 450 eV (the middle of a smooth one), 3 × 3 k-points centred on Γ, Gaussian smearing of 0.15 eV extrapolated to zero, and a dipole correction. Sites and saddles were run without spin, unless a test of each found a lower magnetic state. Each site and saddle is converged to 0.03 eV/Å on DFT's own forces, and each saddle's DFT curvature along its path is negative or nearly zero, unless a doubt says otherwise. Forces had an SCF tolerance of 1e-6 eV an atom, which is looser than the default. Each energy had the default, and the program's search for lower electronic states. In a magnetic slab that search keeps the order of the slab's moments.", "PBEsol": "Converged in the same way at its own lattice constant (-0.2%), with a cutoff of 420 eV. Its points began at r²SCAN+rVV10's, and it had no search of its own for other sites or paths.", "RPBE": "Converged in the same way at its own lattice constant (+1.1%), with a cutoff of 420 eV. Its points began at r²SCAN+rVV10's, and it had no search of its own for other sites or paths.", "search": "The learned potential PET-MAD-S v1.6.0, corrected to this case's 35 r²SCAN+rVV10 points, proposed the structures. From 26 unlike places it found 4 sites and traced 5 paths between sites, and 2 exchanges with one surface atom, of which DFT followed the lowest if it came within about 0.6 eV of the hops. Every energy here is DFT's, but which sites a saddle joins, and the stability of each point in other directions, rest on that corrected potential.", "left_out": "The energies have no zero-point or thermal part, and no spin–orbit coupling. The cell is neutral, and the surface has no defects but those named."}, "known_errors": ["Against 5 measured barriers along steps, r²SCAN+rVV10's median error is 35% (0.27 eV), and against 10 measured Ehrlich–Schwoebel barriers it is 0.15 eV (120% of their mean size), with 0.68 eV the worst. PBEsol's are 39% and 136%, and RPBE's 30% and 98%. Always guessing the median measured value would err by 18% and 0.05 eV (44%), so both miss our marks. It was noticed afterwards that one measured descent probably counts from a trap at the step's brink. Counted so, r²SCAN+rVV10's median error falls to 0.10 eV (85%), which still misses. Real steps have kinks, at which descent can be easier. On flat faces, mostly of metals, r²SCAN+rVV10's barriers have a median error of 26% against 87 measurements, which misses our mark of 20%.", "Against 26 measured adsorption energies of metal atoms, nearly all on metals, r²SCAN+rVV10's median error is 26% (0.53 eV; always guessing the measured median gives 15%), and it binds too strongly in 21. That misses our mark of 10%.", "A harder search from other starts, begun on another potential, was made for 7 random cases of this sort (1 slower one had not ended, and may do worse). It changed none of 27 barriers by over 0.03 eV, and 1 more had a value in only one of the searches. Rearranged structures are only met by chance, and it met one over 0.1 eV below the usual search's lowest in none of those cases.", "In 4 random cases at steps, one more layer with a finer k-mesh and more vacuum changed barriers by a mean of 0.02 eV (4% of their mean size) and at most 0.05 eV, and adsorption energies by a mean of 0.01 eV (1% or less of their mean size) and at most 0.01 eV. It changed one case's Ehrlich–Schwoebel barriers by more, from +0.09 to -0.06 eV by a hop, and from -0.07 to -0.16 by exchange. Wider terraces weren't tried. "], "meanings": "An adsorption energy is from the clean slab and the free atom, and is negative where the atom binds. The terrace's hop runs along the step, between the first and second rows behind the edge's own. A barrier for descending counts from the lowest site at the brink, or from the terrace's if the brink has none. An Ehrlich–Schwoebel barrier is the descent's saddle less that of the terrace's hop. In an exchange the adatom takes the place of an atom of the edge, and pushes it out to the step's foot. Exchange on the terrace and along the foot isn't covered, though on some (100) faces it is the terrace's easier move.", "doubts": ["Some of these results are doubtful; see the notes after them."], "energies_eV": {"barrier for hopping on the terrace": {"r²SCAN+rVV10": 0.711, "PBEsol": 0.679, "RPBE": 0.622}, "barrier for hopping along the step's foot": {"r²SCAN+rVV10": 0.557, "PBEsol": 0.509, "RPBE": 0.469}, "barrier for descending by a hop": {"r²SCAN+rVV10": 0.817, "PBEsol": 0.822, "RPBE": 0.687}, "Ehrlich–Schwoebel barrier, by a hop": {"r²SCAN+rVV10": 0.387, "PBEsol": 0.414, "RPBE": 0.311}, "barrier for descending by exchange": {"r²SCAN+rVV10": 1.698, "PBEsol": 1.647, "RPBE": 1.587}, "Ehrlich–Schwoebel barrier, by exchange": {"r²SCAN+rVV10": 1.269, "PBEsol": 1.238, "RPBE": 1.211}, "energy at the step's foot, from the terrace": {"r²SCAN+rVV10": -0.372, "PBEsol": -0.39, "RPBE": -0.233}, "adsorption energy at the step's foot": {"r²SCAN+rVV10": -5.374, "PBEsol": -5.533, "RPBE": -4.476}}, "agreement_between_methods": ["The barrier for hopping along the step's foot spans 0.088 eV among these 3 methods, or 17% of their mean size.", "The adsorption energy at the step's foot spans 1.057 eV among these 3 methods, or 21% of their mean size.", "Of descent by a hop and descent by exchange, descent by a hop is lower in r²SCAN+rVV10, PBEsol and RPBE.", "They agree on the sign of each energy that more than one of them gives."], "rates_per_second": {"about": "At 25, 100, 250 and 400 °C, for crossing one copy of that saddle from the site that its barrier counts from, by transition-state theory with no tunnelling or recrossing. Every method takes r²SCAN+rVV10's prefactors, which treat the adatom alone, on a held slab, as a quantum harmonic oscillator. The prefactors haven't been checked against measurements, and an error of 0.1 eV in a barrier changes a rate 49-fold at 25 °C and 5.6-fold at 400 °C.", "hopping on the terrace": {"prefactor": "2.0e12, 2.0e12, 2.0e12, 2.0e12 (from vibrations of 1.8, 3.2 and 5.1 THz at the site, and 2.8 and 5.3 THz across the saddle)", "r²SCAN+rVV10": "1.9e0, 5.0e2, 2.8e5, 9.6e6", "PBEsol": "6.7e0, 1.4e3, 5.8e5, 1.7e7", "RPBE": "6.2e1, 8.0e3, 2.1e6, 4.4e7", "fastest_over_slowest": "32, 16, 7.2, 4.6"}, "hopping along the step's foot": {"prefactor": "1.9e12, 1.9e12, 1.9e12, 1.9e12 (from vibrations of 1.8, 3.3 and 4.4 THz at the site, and 3.2 and 4.4 THz across the saddle)", "r²SCAN+rVV10": "7.2e2, 5.6e4, 8.1e6, 1.3e8", "PBEsol": "4.7e3, 2.5e5, 2.3e7, 2.9e8", "RPBE": "2.2e4, 8.7e5, 5.7e7, 5.8e8", "fastest_over_slowest": "31, 15, 7, 4.6"}, "descending by a hop": {"prefactor": "1.8e12, 1.7e12, 1.7e12, 1.7e12 (from vibrations of 1.7, 3.1 and 4.9 THz at the site, and 2.8 and 5.2 THz across the saddle)", "r²SCAN+rVV10": "2.7e-2, 1.6e1, 2.4e4, 1.3e6", "PBEsol": "2.2e-2, 1.4e1, 2.1e4, 1.2e6", "RPBE": "4.3e0, 9.2e2, 4.2e5, 1.3e7", "fastest_over_slowest": "1.9e2, 67, 20, 10"}, "descending by exchange": {"prefactor": "2.0e12, 2.0e12, 2.0e12, 2.0e12 (assumed to be that for hopping on the terrace, so these rates may be tenfold off or more)", "r²SCAN+rVV10": "4.0e-17, 2.4e-11, 8.8e-5, 3.9e-1", "PBEsol": "2.9e-16, 1.1e-10, 2.7e-4, 9.4e-1", "RPBE": "3.0e-15, 7.4e-10, 1.0e-3, 2.6e0", "fastest_over_slowest": "75, 32, 12, 6.8"}}, "sites_and_saddles_in_r²SCAN+rVV10": {"terrace site": {"nearest_neighbours_A": "1 W at 2.71, 1 W at 2.72, 1 W at 3.06, 1 W at 3.07", "distance_beyond_the_edge's_row_A": -3.73, "height_over_the_edge's_row_A": 2.25, "most_displaced_atom_of_the_slab": "W, by 0.10 Å", "adatom's_Bader_charge_e": -0.35, "adatom's_Hirshfeld_moment_muB": 0.0, "change_in_the_work_function_eV": -0.03, "atoms_around_the_adatom_A": "Sb 0.00 0.00 0.00; W -0.96 -1.69 -1.89; W 0.94 0.95 -2.37; W 1.83 -1.61 -1.84; W -1.84 0.89 -2.29; W -0.03 -0.80 -4.25"}, "saddle on the terrace": {"energy_over_the_terrace_site_eV": 0.711, "nearest_neighbours_A": "1 W at 2.68, 1 W at 2.69", "distance_beyond_the_edge's_row_A": -3.75, "height_over_the_edge's_row_A": 2.37, "most_displaced_atom_of_the_slab": "W, by 0.11 Å", "adatom's_Bader_charge_e": -0.25, "adatom's_Hirshfeld_moment_muB": 0.0, "change_in_the_work_function_eV": -0.06, "adatom's_rough_share_of_the_motion_along_the_path": 0.97, "atoms_around_the_adatom_A": "Sb 0.00 0.00 0.00; W -0.50 0.92 -2.47; W 0.47 -1.75 -1.98; W 2.26 0.83 -2.47; W -2.28 -1.63 -2.00; W 3.21 -1.67 -2.01; W -3.22 0.87 -2.47"}, "site at the brink": {"energy_over_the_terrace_site_eV": 0.282, "nearest_neighbours_A": "1 W at 2.72, 1 W at 2.73, 1 W at 3.03, 1 W at 3.09", "distance_beyond_the_edge's_row_A": -1.1, "height_over_the_edge's_row_A": 2.21, "most_displaced_atom_of_the_slab": "W, by 0.12 Å", "adatom's_Bader_charge_e": -0.38, "adatom's_Hirshfeld_moment_muB": 0.0, "change_in_the_work_function_eV": 0.08, "atoms_around_the_adatom_A": "Sb 0.00 0.00 0.00; W 0.93 1.04 -2.34; W -1.00 -1.58 -1.99; W 1.84 -1.46 -1.92; W -1.84 0.97 -2.29; W -0.08 -0.75 -4.22"}, "saddle of the descent by a hop": {"energy_over_the_terrace_site_eV": 1.098, "nearest_neighbours_A": "1 W at 2.66, 1 W at 2.69", "distance_beyond_the_edge's_row_A": 1.07, "height_over_the_edge's_row_A": 2.06, "most_displaced_atom_of_the_slab": "W, by 0.08 Å", "adatom's_Bader_charge_e": -0.33, "adatom's_Hirshfeld_moment_muB": 0.0, "cell's_moment_muB": 0.09, "change_in_the_work_function_eV": 0.17, "adatom's_rough_share_of_the_motion_along_the_path": 0.99, "atoms_around_the_adatom_A": "Sb 0.00 0.00 0.00; W 1.40 0.64 -2.17; W -1.45 0.66 -2.17; W 0.40 3.11 -2.63; W 0.35 -1.14 -3.94; W 4.07 0.65 -2.22; W -2.35 3.15 -2.63; W -4.13 0.66 -2.21"}, "saddle of the descent by exchange": {"energy_over_the_terrace_site_eV": 1.98, "nearest_neighbours_A": "1 W at 2.78, 1 W at 2.80, 1 W at 2.87, 1 W at 3.15", "distance_beyond_the_edge's_row_A": -0.79, "height_over_the_edge's_row_A": 1.85, "most_displaced_atom_of_the_slab": "W, by 1.23 Å, with its neighbours 1 W at 2.47, 1 W at 2.48, 1 W at 2.66 Å", "adatom's_Bader_charge_e": -0.48, "adatom's_Hirshfeld_moment_muB": 0.0, "cell's_moment_muB": 0.06, "change_in_the_work_function_eV": 0.03, "adatom's_rough_share_of_the_motion_along_the_path": 0.15, "atoms_around_the_adatom_A": "Sb 0.00 0.00 0.00; W -1.22 1.42 -2.06; W 0.13 -2.30 -1.60; W 1.53 1.36 -2.02; W 2.49 -1.08 -1.60; W -2.91 -1.10 -1.68; W 0.58 -0.42 -3.87"}, "site at the step's foot": {"energy_over_the_terrace_site_eV": -0.372, "nearest_neighbours_A": "1 W at 2.80, 1 W at 2.82, 1 W at 2.86, 1 W at 3.10, 1 W at 3.19, 1 W at 3.26", "distance_beyond_the_edge's_row_A": 2.69, "height_over_the_edge's_row_A": 0.18, "most_displaced_atom_of_the_slab": "W, by 0.12 Å", "adatom's_Bader_charge_e": -0.39, "adatom's_Hirshfeld_moment_muB": 0.0, "change_in_the_work_function_eV": 0.02, "atoms_around_the_adatom_A": "Sb 0.00 0.00 0.00; W 0.95 0.83 -2.51; W -0.93 -1.76 -2.00; W -0.90 2.63 -0.67; W -1.84 0.78 -2.36; W 1.83 -1.71 -1.97; W 1.91 2.55 -0.67"}, "saddle along the step's foot": {"energy_over_the_terrace_site_eV": 0.186, "nearest_neighbours_A": "1 W at 2.77, 1 W at 2.79, 1 W at 2.81", "distance_beyond_the_edge's_row_A": 2.75, "height_over_the_edge's_row_A": 0.3, "most_displaced_atom_of_the_slab": "W, by 0.10 Å", "adatom's_Bader_charge_e": -0.29, "adatom's_Hirshfeld_moment_muB": 0.0, "cell's_moment_muB": 0.07, "change_in_the_work_function_eV": 0.02, "adatom's_rough_share_of_the_motion_along_the_path": 0.95, "atoms_around_the_adatom_A": "Sb 0.00 0.00 0.00; W 0.56 -1.71 -2.11; W -0.37 0.86 -2.63; W 0.62 2.63 -0.79; W -2.13 2.63 -0.81; W -2.18 -1.68 -2.14; W 2.38 0.84 -2.56; W -3.12 0.83 -2.54"}}, "clean_surface": {"work_function_eV": {"r²SCAN+rVV10": 4.75, "PBEsol": 4.71, "RPBE": 4.47}, "largest_Hirshfeld_moment_of_an_atom_muB": {"r²SCAN+rVV10": 0.26, "PBEsol": 0.0, "RPBE": 0.0}}, "free_atom": {"moment_muB": {"r²SCAN+rVV10": 3.0, "PBEsol": 3.0, "RPBE": 3.0}}, "notes_on_the_results": {"doubts": ["The clean slab is magnetic in r²SCAN+rVV10 (up to 0.26 μB on an atom), but not in PBEsol and RPBE. That magnetism may be an error of the functional, which its values then carry."]}, "run_times": ["r²SCAN+rVV10 relaxation of a bulk metal in the DFT code (1 atoms): 9 s on 8 vCPUs (AMD EPYC).", "r²SCAN+rVV10 relaxation of a clean slab (80 atoms): 2,432 s on 16 vCPUs (AMD EPYC).", "search for sites and paths on the learned potential PET-MAD-S v1.6.0 (81 atoms): 402 s on 8 vCPUs (AMD EPYC).", "r²SCAN+rVV10 single points that steer the search in the DFT code, 4 runs (81 atoms): 11 to 24 s each on one H100.", "search for sites and paths on the learned potential PET-MAD-S v1.6.0, corrected to the DFT points so far, 3 runs (81 atoms): 216 to 686 s each on 8 vCPUs (AMD EPYC, Intel Xeon).", "r²SCAN+rVV10 points that settle a minimum, and its search for lower states, in the DFT code, 3 runs (81 atoms): 93 to 117 s each on one H100.", "r²SCAN+rVV10 points that settle a saddle, and its search for lower states, in the DFT code, 4 runs (81 atoms): 118 to 152 s each on one H100.", "r²SCAN+rVV10 single point of a clean slab, with the search for lower states, in the DFT code (80 atoms): 2,978 s on 16 vCPUs (AMD EPYC).", "r²SCAN+rVV10 states of a free atom in the DFT code (1 atoms): 40 s on 8 vCPUs (AMD EPYC).", "r²SCAN+rVV10 single points for the adatom's vibrations in the DFT code, 6 runs (81 atoms): 45 to 49 s each on one H100.", "PBEsol relaxation of a bulk metal in the DFT code (1 atoms): 8 s on 8 vCPUs (AMD EPYC).", "PBEsol relaxation of a clean slab, 2 runs (80 atoms): 50 to 360 s each on 16 vCPUs (AMD EPYC).", "PBEsol single point of a clean slab, with the search for lower states, in the DFT code (80 atoms): 309 s on 16 vCPUs (AMD EPYC).", "PBEsol states of a free atom in the DFT code (1 atoms): 12 s on 8 vCPUs (AMD EPYC).", "PBEsol points that settle a minimum, and its search for lower states, in the DFT code, 3 runs (81 atoms): 29 to 31 s each on one H100.", "PBEsol points that settle a saddle, and its search for lower states, in the DFT code, 4 runs (81 atoms): 32 to 35 s each on one H100.", "RPBE relaxation of a bulk metal in the DFT code (1 atoms): 7 s on 8 vCPUs (AMD EPYC).", "RPBE relaxation of a clean slab, 2 runs (80 atoms): 54 to 325 s each on 16 vCPUs (AMD EPYC).", "RPBE single point of a clean slab, with the search for lower states, in the DFT code (80 atoms): 349 s on 16 vCPUs (AMD EPYC).", "RPBE states of a free atom in the DFT code (1 atoms): 14 s on 8 vCPUs (AMD EPYC).", "RPBE points that settle a minimum, and its search for lower states, in the DFT code, 3 runs (81 atoms): 32 to 37 s each on one H100.", "RPBE points that settle a saddle, and its search for lower states, in the DFT code, 4 runs (81 atoms): 34 to 39 s each on one H100."]}